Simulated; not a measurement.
{"material": "amorphous Hf₀.₆Al₀.₄O₁.₈ on AlGaAs₂", "family": "amorphous insulators on silicon, germanium and other cubic channels", "design": {"channel": "AlGaAs2", "host": "Hf", "guest": "Al", "share": 0.4, "nitrogen": 0}, "what": "one cell of amorphous Hf₀.₆Al₀.₄O₁.₈", "formula": "Al16Hf24O72", "method": "Quenched from the melt with the learned potential PET-MAD, which also gave the vibrations, and relaxed with its cell in r²SCAN (our DFT code). The gap with vibrations is from one snapshot, so its difference from the gap at rest is noisy. A gap is at Γ. It passes over one filled level for every 20 anions, and up to as many empty ones that are spread over fewer than ten atoms. The optical permittivity is from r²SCAN in VASP.", "check_against_measurements": {"summary": "This method failed its check, against internal photoemission from one group on 12 channels and photoemission from seven groups on silicon. Between channels, a change in the insulator's conduction edge over the channel's valence edge was 0.68 eV off (root mean square), where 0.5 was allowed and predicting no change gives 0.70. A change of insulator was 0.69 eV off for electrons, against 0.64, and 0.87 for holes, against 0.92. Without silica, both were about twice as far off as predicting no change. Against internal photoemission, the conduction edges of insulators other than silica lay 0.5 eV too low on silicon, on average, and 0.5 eV too high on germanium. Barriers for holes were 0.7 eV too high on average, and Al₂O₃'s and HfO₂'s on silicon 0.9 to 2.3 eV too high. Nine of the alloy channels weren't compared, SiGe among them. The channel's gap, which the barrier for electrons subtracts, is unchecked, as are the density, the permittivity and the bonds.", "properties": {}}, "caveats": ["By our own rule, a cell is partly crystallised if its cations' strongest Bragg peak is over half a perfect crystal's. Glassy ones have 0.15 to 0.4 of it, and some lie between.", "The hybrid's gaps of these glasses can miss those of real films by about 2 eV either way. Silica's is 9.9 eV against a measured 8.9 (Afanas'ev and Stesmans, 2000)."], "quench_ps": 14.1, "partly_crystallised": false, "density_g_cm3": 6.984, "optical_permittivity_zz": 3.596, "gap_ev": {"r2scan": 4.588, "hse06": 5.66, "dielectric_dependent_pbe0": 6.682, "dielectric_dependent_pbe0_with_vibrations": 6.425}, "cations": {"Al": {"anions_around": 4.5, "median_bond_angstrom": 1.806}, "Hf": {"anions_around": 6.292, "median_bond_angstrom": 2.101}}, "largest_force_left_ev_angstrom": 0.035, "structure_from_learned_potential": {"lattice_angstrom": [[11.218, 0.0, 0.0], [0.0, 11.218, 0.0], [0.0, 0.0, 11.218]], "sites_fractional": [["O", 0.9636, 0.8597, 0.4687], ["O", 0.6428, 0.786, 0.3612], ["O", 0.6284, 0.0749, 0.3424], ["Hf", 0.0379, 0.5859, 0.1837], ["Al", 0.0132, 0.4107, 0.5948], ["O", 0.5581, 0.3603, 0.688], ["O", 0.7747, 0.6021, 0.3236], ["Hf", 0.3516, 0.5946, 0.8835], ["Al", 0.3438, 0.2291, 0.1142], ["O", 0.4551, 0.2902, 0.0214], ["Al", 0.3566, 0.5503, 0.2162], ["O", 0.8201, 0.0417, 0.0236], ["O", 0.8455, 0.3619, 0.889], ["Al", 0.8559, 0.3869, 0.183], ["Al", 0.7414, 0.0969, 0.6854], ["Al", 0.5786, 0.8021, 0.8328], ["Hf", 0.0221, 0.9515, 0.6195], ["O", 0.0069, 0.6646, 0.3312], ["Hf", 0.5897, 0.6064, 0.3319], ["O", 0.5958, 0.9524, 0.8865], ["O", 0.9068, 0.8352, 0.9098], ["O", 0.4115, 0.4108, 0.5202], ["Hf", 0.8201, 0.7672, 0.3832], ["Hf", 0.0622, 0.7685, 0.8562], ["O", 0.2469, 0.2938, 0.3894], ["O", 0.8735, 0.6255, 0.5203], ["O", 0.4784, 0.208, 0.4898], ["Al", 0.0139, 0.9648, 0.3341], ["O", 0.1186, 0.0245, 0.464], ["O", 0.4842, 0.7245, 0.9291], ["O", 0.8577, 0.3996, 0.5707], ["O", 0.4543, 0.9014, 0.4945], ["O", 0.7007, 0.5492, 0.6819], ["O", 0.3592, 0.9762, 0.832], ["O", 0.9983, 0.7236, 0.0704], ["Hf", 0.1832, 0.0401, 0.8549], ["Hf", 0.4485, 0.9811, 0.6671], ["O", 0.6089, 0.1153, 0.0487], ["O", 0.4748, 0.1534, 0.7369], ["O", 0.6232, 0.4547, 0.9074], ["O", 0.7324, 0.7976, 0.565], ["Al", 0.6094, 0.122, 0.486], ["O", 0.0454, 0.4005, 0.7462], ["O", 0.896, 0.8747, 0.2538], ["O", 0.6105, 0.6044, 0.1374], ["O", 0.7369, 0.1934, 0.5518], ["Hf", 0.5583, 0.436, 0.0659], ["Hf", 0.4803, 0.7479, 0.1072], ["O", 0.0829, 0.179, 0.928], ["O", 0.6189, 0.0241, 0.6113], ["Hf", 0.2797, 0.9119, 0.4403], ["O", 0.1598, 0.8681, 0.3036], ["O", 0.1199, 0.9203, 0.9814], ["O", 0.3101, 0.7951, 0.0929], ["O", 0.1958, 0.2734, 0.1461], ["Al", 0.1641, 0.3653, 0.2757], ["Al", 0.0629, 0.2712, 0.0525], ["O", 0.5289, 0.8184, 0.6876], ["Al", 0.4373, 0.2785, 0.6317], ["O", 0.1325, 0.8974, 0.7534], ["O", 0.9143, 0.2583, 0.1004], ["Hf", 0.1936, 0.3157, 0.8231], ["O", 0.6397, 0.4808, 0.4556], ["O", 0.0823, 0.4098, 0.9765], ["O", 0.0174, 0.4065, 0.2387], ["O", 0.4221, 0.5944, 0.7264], ["O", 0.4263, 0.2218, 0.2501], ["O", 0.7153, 0.724, 0.8426], ["O", 0.2972, 0.1841, 0.8881], ["O", 0.4245, 0.6803, 0.2674], ["Hf", 0.0594, 0.6846, 0.5052], ["Hf", 0.8094, 0.6942, 0.6849], ["Hf", 0.822, 0.6834, 0.9931], ["Hf", 0.5194, 0.5247, 0.6005], ["O", 0.201, 0.7855, 0.5339], ["O", 0.7559, 0.825, 0.0712], ["Al", 0.6747, 0.9599, 0.0273], ["Hf", 0.8737, 0.2353, 0.4462], ["O", 0.1127, 0.1117, 0.6946], ["Al", 0.7963, 0.4936, 0.449], ["O", 0.0597, 0.017, 0.1772], ["Al", 0.4139, 0.3224, 0.383], ["O", 0.398, 0.548, 0.0635], ["O", 0.1903, 0.6562, 0.8849], ["O", 0.4592, 0.4472, 0.2786], ["Al", 0.5753, 0.8038, 0.5209], ["Hf", 0.507, 0.0593, 0.2221], ["O", 0.8198, 0.3667, 0.3391], ["Hf", 0.2302, 0.9367, 0.1522], ["O", 0.3089, 0.043, 0.5707], ["O", 0.5103, 0.6633, 0.4914], ["O", 0.0369, 0.2736, 0.5157], ["O", 0.7078, 0.3429, 0.1153], ["O", 0.3585, 0.9784, 0.284], ["O", 0.5531, 0.9093, 0.1276], ["O", 0.9857, 0.7566, 0.6768], ["Hf", 0.7097, 0.3914, 0.7675], ["O", 0.8778, 0.5312, 0.1053], ["O", 0.9253, 0.604, 0.8514], ["O", 0.2777, 0.2825, 0.6603], ["Hf", 0.1912, 0.1803, 0.5395], ["Hf", 0.4638, 0.1129, 0.9126], ["Al", 0.9715, 0.4543, 0.8766], ["O", 0.1001, 0.5205, 0.5347], ["O", 0.7186, 0.1927, 0.8119], ["O", 0.874, 0.0181, 0.6754], ["Hf", 0.7713, 0.2147, 0.9942], ["O", 0.2087, 0.5162, 0.238], ["O", 0.3114, 0.426, 0.8661], ["O", 0.3548, 0.0733, 0.076], ["O", 0.9197, 0.0925, 0.3699], ["Hf", 0.9411, 0.9154, 0.0803]]}, "structure_after_r2scan": {"lattice_angstrom": [[11.285, -0.005, 0.111], [-0.005, 11.255, -0.046], [0.111, -0.046, 10.985]], "sites_fractional": [["O", 0.9674, 0.854, 0.4681], ["O", 0.648, 0.7845, 0.3586], ["O", 0.631, 0.0835, 0.3371], ["Hf", 0.0422, 0.5825, 0.1701], ["Al", 0.0131, 0.4082, 0.5968], ["O", 0.5562, 0.3611, 0.6919], ["O", 0.7762, 0.597, 0.3229], ["Hf", 0.3453, 0.6025, 0.8886], ["Al", 0.343, 0.2312, 0.1094], ["O", 0.4599, 0.2906, 0.0171], ["Al", 0.3587, 0.5523, 0.2202], ["O", 0.8193, 0.0444, 0.0228], ["O", 0.8471, 0.3533, 0.8818], ["Al", 0.8548, 0.3887, 0.186], ["Al", 0.7334, 0.0914, 0.689], ["Al", 0.5787, 0.8052, 0.8318], ["Hf", 0.0174, 0.9516, 0.62], ["O", 0.0077, 0.6608, 0.3225], ["Hf", 0.5934, 0.6033, 0.332], ["O", 0.5988, 0.9554, 0.8841], ["O", 0.9047, 0.8359, 0.9041], ["O", 0.4116, 0.4123, 0.5236], ["Hf", 0.8233, 0.7626, 0.3824], ["Hf", 0.0611, 0.7707, 0.855], ["O", 0.2468, 0.2968, 0.3926], ["O", 0.8762, 0.6193, 0.5203], ["O", 0.4776, 0.2094, 0.4879], ["Al", 0.0151, 0.9606, 0.3348], ["O", 0.1188, 0.0204, 0.4644], ["O", 0.4817, 0.7292, 0.9281], ["O", 0.8549, 0.3981, 0.5853], ["O", 0.4538, 0.8964, 0.4892], ["O", 0.698, 0.5495, 0.6812], ["O", 0.3584, 0.9794, 0.8312], ["O", 0.9921, 0.7237, 0.0655], ["Hf", 0.1834, 0.0442, 0.8529], ["Hf", 0.4461, 0.9802, 0.6631], ["O", 0.6084, 0.1163, 0.0537], ["O", 0.4747, 0.1525, 0.7309], ["O", 0.6345, 0.4514, 0.9039], ["O", 0.7361, 0.7942, 0.5665], ["Al", 0.6095, 0.1269, 0.4848], ["O", 0.0512, 0.4033, 0.7485], ["O", 0.8974, 0.8737, 0.2539], ["O", 0.618, 0.6103, 0.1295], ["O", 0.7319, 0.1976, 0.5604], ["Hf", 0.5612, 0.4387, 0.0606], ["Hf", 0.4819, 0.7506, 0.1095], ["O", 0.0869, 0.1842, 0.9332], ["O", 0.618, 0.0201, 0.6036], ["Hf", 0.2797, 0.9063, 0.4383], ["O", 0.1591, 0.8654, 0.3003], ["O", 0.1195, 0.9211, 0.9794], ["O", 0.3109, 0.7943, 0.0927], ["O", 0.1973, 0.2769, 0.1471], ["Al", 0.1648, 0.3701, 0.2801], ["Al", 0.0607, 0.2764, 0.0613], ["O", 0.529, 0.82, 0.6856], ["Al", 0.4362, 0.2808, 0.6325], ["O", 0.1327, 0.8991, 0.7495], ["O", 0.9105, 0.2583, 0.1033], ["Hf", 0.1964, 0.3214, 0.8304], ["O", 0.64, 0.4752, 0.455], ["O", 0.077, 0.4158, 0.9833], ["O", 0.0199, 0.4052, 0.2344], ["O", 0.4141, 0.5993, 0.7275], ["O", 0.4236, 0.2249, 0.248], ["O", 0.7119, 0.7253, 0.845], ["O", 0.2993, 0.188, 0.8906], ["O", 0.4277, 0.6813, 0.2715], ["Hf", 0.0626, 0.6794, 0.4996], ["Hf", 0.8116, 0.6901, 0.6881], ["Hf", 0.815, 0.6825, 0.9968], ["Hf", 0.519, 0.5259, 0.6062], ["O", 0.2083, 0.7714, 0.5258], ["O", 0.7555, 0.8297, 0.0735], ["Al", 0.6756, 0.9629, 0.028], ["Hf", 0.8736, 0.2299, 0.4526], ["O", 0.1084, 0.1114, 0.6949], ["Al", 0.7958, 0.4909, 0.4529], ["O", 0.0591, 0.018, 0.1785], ["Al", 0.4135, 0.3246, 0.3831], ["O", 0.4036, 0.5522, 0.0648], ["O", 0.1809, 0.652, 0.8903], ["O", 0.4618, 0.4497, 0.2789], ["Al", 0.5796, 0.805, 0.5193], ["Hf", 0.5053, 0.0638, 0.2219], ["O", 0.8261, 0.3636, 0.3459], ["Hf", 0.2302, 0.9379, 0.1492], ["O", 0.3073, 0.0409, 0.5684], ["O", 0.518, 0.6622, 0.494], ["O", 0.0345, 0.2693, 0.5189], ["O", 0.7063, 0.3477, 0.1205], ["O", 0.3552, 0.9803, 0.2827], ["O", 0.5526, 0.9113, 0.1285], ["O", 0.9887, 0.7535, 0.6747], ["Hf", 0.7169, 0.3841, 0.7528], ["O", 0.8792, 0.5284, 0.1027], ["O", 0.9151, 0.5996, 0.8487], ["O", 0.277, 0.28, 0.6625], ["Hf", 0.1909, 0.178, 0.5399], ["Hf", 0.4674, 0.1169, 0.9108], ["Al", 0.9674, 0.4534, 0.8788], ["O", 0.0967, 0.513, 0.5229], ["O", 0.7079, 0.1892, 0.8161], ["O", 0.8691, 0.0202, 0.6761], ["Hf", 0.769, 0.2172, 0.9965], ["O", 0.2108, 0.5178, 0.2374], ["O", 0.3122, 0.432, 0.8743], ["O", 0.3572, 0.0747, 0.0739], ["O", 0.9183, 0.0854, 0.3796], ["Hf", 0.9387, 0.9181, 0.0783]]}, "run_times": ["r²SCAN and HSE06 on the channel's crystal in our DFT code (8 atoms): 41 s on 16 vCPUs (AMD EPYC).", "melt, quench and vibrations of the glass with PET-MAD, 6 runs (112 atoms): 1,629 to 2,533 s each on 4 vCPUs (AMD EPYC).", "r²SCAN relaxation of the glass in our DFT code, 6 runs (112 atoms): 223 to 724 s each on 16 vCPUs (AMD EPYC, Intel Xeon).", "levels of the glass in our DFT code, once with HSE06 and twice with dielectric-dependent PBE0, 6 runs (112 atoms): 414 to 774 s each on 16 vCPUs (AMD EPYC, Intel Xeon).", "melt and quench of the insulator on the channel with PET-MAD, 10 runs (240 atoms): 598 to 1,535 s each on 16 vCPUs (AMD EPYC, Intel Xeon).", "r²SCAN relaxation of the stack in our DFT code, 10 runs (240 atoms): 207 to 866 s each on 16 vCPUs (AMD EPYC, Intel Xeon)."]}